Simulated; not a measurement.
{"formula": "PbCuAsS3", "space_group": "Pmn2_1", "property": "the electronic and static permittivities, Born charges and optical vibrations at Γ", "method": {"name": "the dielectric response, starting from the crystal as relaxed in PBE0", "program": "our DFT code", "run_in": "PBE0", "by_quantity": ["birefringence: PBE0, of the electrons alone, at long wavelengths; in size", "refractive index: PBE0, of the electrons alone, at long wavelengths"], "in_general": "Perturbation theory gives the electronic permittivity and, except in most magnets, the Born charges. Where it can't take the ground state's functional, another stands in. Harmonic vibrations give the ions' part. Against measurements, r²SCAN's electronic permittivity was typically 5% off (HSE06's 2%), at worst 31% high or 66% low, and the top frequency 3%. Across 120 crystals, r²SCAN's static permittivity was typically 4% off below 20, and 21% above. Our DFT code gives the electrons' response and force constants. A repeat uses VASP. Our own scripts take slopes where runs give only forces or Berry phases, impose symmetry and sum rules, find the modes, and apply Gonze and Lee's formulas.", "caveats": ["Our DFT code calculated the response to a field and the vibrations at Γ by perturbation theory in PBE0, for the relaxed crystal. The force constants come from a coarser k-mesh than usual, and are corrected by the change that r²SCAN shows between the two. The field's k-mesh was a little too coarse. So the response is corrected by two thirds of the change that r²SCAN shows from that mesh to a converged one, since HSE06's electronic permittivity changed by about that share in our tests."]}, "structure": {"cell": {"a": 7.636, "b": 8.177, "c": 9.029}, "sites": [["Pb", "2a", 0, 0.0425, 0], ["Pb", "2a", 0, 0.42, 0.3113], ["Cu", "4b", 0.2383, 0.228, 0.7289], ["As", "2a", 0, -0.0006, 0.4648], ["As", "2a", 0, 0.5668, 0.882], ["S", "2a", 0, 0.2448, 0.5784], ["S", "2a", 0, 0.7163, 0.0964], ["S", "4b", 0.2232, 0.0466, 0.3051], ["S", "4b", 0.2259, 0.3973, 0.937]], "relaxed_in": "PBE0", "starting_structure": "a measured one from the Crystallography Open Database"}, "values": {"electronic_permittivity": 7.14, "static_permittivity": 16.6, "refractive_index": 2.672, "birefringence": 0.135, "lowest_optical_vibration_at_Γ_in_cm⁻¹": 38, "highest_vibration_at_Γ_without_the_longitudinal_shift_in_cm⁻¹": 387, "highest_vibration_at_Γ_with_the_longitudinal_shift_in_cm⁻¹": 388}, "notes_on_the_results": {"notes": ["Our DFT code calculated the response to a field and the vibrations at Γ by perturbation theory in PBE0, for the relaxed crystal. The force constants come from a coarser k-mesh than usual, and are corrected by the change that r²SCAN shows between the two. The field's k-mesh was a little too coarse. So the response is corrected by two thirds of the change that r²SCAN shows from that mesh to a converged one, since HSE06's electronic permittivity changed by about that share in our tests. Uncorrected, its mean is 7.06.", "Electronic permittivity ε∞, with the ions held: 7.48 along a, 7.19 along b and 6.76 along c, with a mean of 7.14. Well below the gap and above the vibrations, the mean gives a refractive index of 2.672, and the birefringence is 0.135.", "Born charges in e, as means over directions, with their range over an element's sites: Pb +3.30 to +3.87, Cu +0.60, As +1.81 to +1.83, S −2.23 to −1.61.", "Static permittivity, with the ions free and the cell held: 19.3 along a, 16.5 along b and 13.8 along c, with a mean of 16.6. Of the 9.41 that the ions add to the mean, 2.61 comes from the vibration at 121 cm⁻¹ (kinetic energy 89% S), 0.87 from that at 56 cm⁻¹ (74% Pb) and 0.82 from that at 62 cm⁻¹ (46% Pb, 24% Cu, 17% As and 12% S). The lowest vibration that adds 0.1 or more is at 38 cm⁻¹ (62% Pb, 19% S and 16% As), and adds 0.18. The polar vibrations' mean frequency, weighted by what each adds and taken over inverse squares, is 82 cm⁻¹.", "Optical vibrations at Γ, without the longitudinal shift, run from 38 to 387 cm⁻¹, and number 69. The lowest one's kinetic energy is 62% Pb, 19% S and 16% As, and the highest one's 75% S and 25% As. With the field that a long polar wave brings, the highest frequency in any direction is 388 cm⁻¹."]}, "run_times": {"this_calculation": ["Our DFT code, PBE0 DFPT Γ-point phonons with their ground state (24 atoms, 8 k-points): 64 min on 32 vCPUs (AMD EPYC).", "Our DFT code, r²SCAN DFPT Γ-point phonons with their ground state, 2 runs (24 atoms): 16 min (8 k-points) and 39 min (54 k-points) on 16 vCPUs.", "Our DFT code, PBE0 single point (24 atoms, 3×3×3 k-mesh): 6.5 min on 16 vCPUs (AMD EPYC).", "Our DFT code, PBE0 DFPT permittivity and Born charges with their ground state (24 atoms, 3×3×3 k-mesh): 18 min on 32 vCPUs (AMD EPYC).", "Our DFT code, r²SCAN DFPT permittivity and Born charges with their ground state (24 atoms, 3×3×3 k-mesh): 5.5 min on 16 vCPUs (Intel Xeon).", "Our DFT code, r²SCAN DFPT permittivity and Born charges with their ground state (24 atoms, 54 k-points, 360-point k-mesh for the field's response in a reduced basis): 15 min on 32 vCPUs (Intel Xeon).", "Together these used 70 vCPU-hours."]}}